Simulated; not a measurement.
{"formula": "ThTe3", "space_group": "P2_1/m", "property": "electronic permittivity and Born charges", "method": {"name": "HSE06 perturbation theory, with the ions held, on the structure from r²SCAN+rVV10", "program": "dft", "known_error": "In our tests of HSE06 on 19 crystals without moments, the electronic permittivity was typically 2% from the measured one, and at worst 35% too low."}, "notes": ["The indices and the reflectance, at normal incidence, hold well below the gap and above the vibrations, and the polarisability is by Clausius and Mossotti's relation. A single permittivity is a mean over directions, and the single index and the reflectance follow from the mean electronic permittivity. The principal indices are listed lowest first, and the birefringence is their spread.", "Tensors have x along a and y in the plane of a and b, and a Born tensor is that of the atom at its site's listed position, with a row for each direction of the field. An element's sites are numbered in the structure's order.", "The structure's stability wasn't tested in HSE06.", "The values leave out spin–orbit coupling.", "The remaining notes are on the crystal's structure and ground state.", "Without spin–orbit coupling, a narrow gap in r²SCAN+rVV10 of a compound of Sb, Te, Hg or Tl can be too wide as well as too narrow.", "With spin–orbit coupling a gap in r²SCAN+rVV10 is usually too narrow, so it needn't be nearer the real one than the gap without."], "caution": "Some of these results are doubtful; see the notes after them.", "values": {"electronic_permittivity": 9.09, "refractive_index": 3.02, "principal_refractive_indices": [2.553, 2.898, 3.516], "birefringence": 0.964, "reflectance_below_the_gap": 0.252, "electronic_polarisability_Å3_per_formula_unit": 24.9, "electronic_permittivity_tensor": [[12.4, 0, -0.07], [0, 8.4, 0], [-0.07, 0, 6.52]], "born_charges_e": [{"site": "Th", "mean": 3.83, "tensor": [[3.49, 0, 0.09], [0, 5.49, 0], [0.06, 0, 2.5]]}, {"site": "Te1", "mean": -0.93, "tensor": [[-0.7, 0, 0.25], [0, -1.57, 0], [-0.6, 0, -0.51]]}, {"site": "Te2", "mean": -0.71, "tensor": [[0.06, 0, -0.3], [0, -1.63, 0], [0.57, 0, -0.56]]}, {"site": "Te3", "mean": -2.19, "tensor": [[-2.85, 0, -0.04], [0, -2.28, 0], [-0.03, 0, -1.43]]}]}, "structure": {"cell": {"a": 6.216, "b": 4.414, "c": 10.506, "beta": 97.71}, "sites": [["Th", "2e", 0.2148, 0.25, 0.341], ["Te", "2e", 0.0549, 0.25, 0.8314], ["Te", "2e", 0.6137, 0.25, 0.8437], ["Te", "2e", 0.7351, 0.25, 0.4367]], "relaxed_in": "r²SCAN+rVV10", "starting_structure": "a calculated one from the Materials Project"}, "ground_state": {"method": "r²SCAN+rVV10", "program": "dft", "energy_above_hull_meV_per_atom": 0, "magnetic_order": "none"}, "notes_on_the_results": {"notes": ["Light that passes straight through the layers has indices of 2.898 and 3.516, which differ by 0.619.", "Where the gap without exact exchange is narrow or closed, as it is here, HSE06's electronic permittivity can be far off."]}, "run_times": {"this_property": ["HSE06 single point (8 atoms, 32 k-points): 23 s on 16 vCPUs (Intel Xeon).", "HSE06 DFPT permittivity and Born charges with their ground state (8 atoms, 32 k-points, 720-point k-mesh for the field's response in a reduced basis, 840-point k-mesh for the sum of the electric susceptibility, 24-point k-mesh for the exact exchange in that response): 28 min on 32 vCPUs (AMD EPYC).", "Together these used 15 vCPU-hours."]}}